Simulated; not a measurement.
{"formula": "CsLiZnTe2", "space_group": "I-4m2", "property": "refractive index and optical absorption", "method": {"name": "r²SCAN with spin–orbit coupling, by independent particles, with the shift that would give HSE06's gap without the coupling, and without excitons, local fields or phonons", "program": "dft", "known_error": "In our tests it missed 15 measured gaps of compounds of Tl, Pb or Bi by 0.4 eV on average, mostly too low, and eight refractive indices were 4% too high."}, "notes": ["Each transition is smeared by 0.1 eV, which limits how well an onset is placed.", "The onsets share the error of HSE06's gap. In our tests on 150 semiconductors to which it gave 1 to 4 eV, HSE06 missed the measured gap by 0.3 eV on average, and was up to about 1 eV too narrow in ionic ones.", "The remaining notes are on the crystal's structure and ground state.", "The gap in r²SCAN+rVV10 is typically 20 to 30% too narrow, by our tests.", "With spin–orbit coupling a gap in r²SCAN+rVV10 is usually too narrow, so it needn't be nearer the real one than the gap without."], "values": {"refractive_index_at_long_wavelengths": 2.38, "electronic_permittivity": 5.69, "refractive_index_at_589_nm": 2.6, "refractive_index_at_589_nm_by_polarisation": {"across c": 2.63, "along c": 2.54}, "birefringence_at_long_wavelengths": 0.055, "birefringence_at_589_nm": 0.092, "abbe_number": null, "onset_of_direct_absorption_at_1_per_μm_eV": 2.33, "onset_above_band_gap_eV": 0.1, "onset_of_direct_absorption_at_10_per_μm_eV": 3.09, "direct_absorption_at_589_nm_per_μm": 0, "efficiency_of_an_ideal_solar_cell_0.5_μm_thick_by_direct_absorption_percent": 15.1}, "structure": {"cell": {"a": 4.452, "c": 15.495}, "sites": [["Cs", "2a", 0, 0, 0], ["Li", "2c", 0, 0.5, 0.25], ["Zn", "2d", 0, 0.5, 0.75], ["Te", "4e", 0, 0, 0.3511]], "relaxed_in": "r²SCAN+rVV10", "starting_structure": "a calculated one, made by putting other elements into a structure from the Materials Project or the Crystallography Open Database and relaxing it with the learned potential PET-OMat"}, "ground_state": {"method": "r²SCAN+rVV10", "program": "dft", "energy_above_hull_meV_per_atom": 0, "magnetic_order": "none"}, "notes_on_the_results": {"notes": ["Every transition is moved up by 0.39 eV, which without the coupling would make the least direct gap 2.49 eV, as in HSE06. The coupling narrows r²SCAN's least direct gap by 0.26 eV, to 1.84 eV, which the shift makes 2.23 eV. It narrows r²SCAN's band gap by 0.26 eV, and the same change turns the 2.49 eV in HSE06 into 2.23 eV.", "The polarisations' onsets lie close together: their spread, from where one reaches 1 per μm to where all do, is 0.03 eV.", "Up to 9 eV, the mean ε₂, smoothed by 0.1 eV, has a peak of 10 at 5.7 eV.", "The mean index rises by 0.1957 from 656 to 486 nm, for an Abbe number of 8.2, which doesn't count, since the crystal absorbs at or near those wavelengths.", "Sunlight (AM1.5G) offers 10.1 mA/cm² above the band gap of 2.23 eV, of which a film 500 nm thick on a mirror, with no reflection at its front, absorbs 8.5. With only the radiative loss of a perfect absorber with that gap, a film's efficiency would be 15.1%.", "Without the coupling, by the same functional and shift, absorption would reach 1 per μm at 2.57 eV, which is 0.08 eV above its band gap of 2.49 eV; the spread between polarisations would be 0.08 eV; the index at 589 nm would be 2.57; a film's efficiency would be 11.0%."]}, "run_times": {"this_property": ["r²SCAN single point, 2 runs (5 atoms): 5 s (75 k-points) and 6 s (243 k-points) on 4 vCPUs (Intel Xeon).", "r²SCAN single point with band energies, 6 runs (5 atoms, 75 k-points): from 4 s (bands at 3 k-points) to 7 s (bands at 6 k-points) on 4 vCPUs, summing to 33 s.", "HSE06 single point with band energies (5 atoms, 75 k-points, bands at 3 k-points): 9 s on 16 vCPUs (AMD EPYC 9R45).", "r²SCAN+SOC single point with band energies (5 atoms, 75 k-points, with a search for the band edges over many further k-points): 7 s on 16 vCPUs (Intel Xeon).", "r²SCAN+SOC single point with independent-particle optics (5 atoms, 147 k-points, 18,375-point k-mesh for the optics, 112 bands): 12 min on 16 vCPUs (AMD EPYC).", "r²SCAN single point with independent-particle optics (5 atoms, 147 k-points, 18,375-point k-mesh for the optics, 56 bands): 61 s on 16 vCPUs (AMD EPYC).", "r²SCAN single point with independent-particle optics (5 atoms, 100 k-points, 50-point k-mesh for the optics, 56 bands, k·p interpolation between the k-points): 29 s on 4 vCPUs (AMD EPYC).", "Together these used 3.7 vCPU-hours."]}}